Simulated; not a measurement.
{"formula": "Y2O2Se", "space_group": "I4/mmm", "property": "orbital make-up of the electronic states", "method": {"name": "r²SCAN, with Löwdin's projections of the states", "program": "our DFT code", "known_error": "In our tests on 61 crystals, our DFT code and VASP agreed within 0.05 eV on a centre and 1 point on a share nine times in ten, but another choice of orbitals often changes a share by 10 to 60% of itself, and typically moves a centre by 0.1 eV, or by 0.3 for an early metal's d and 0.7 for a metal's p."}, "notes": ["Our DFT code projects the states on free atoms' orbitals, made orthogonal by Löwdin's method, and our own script averages over energy, so counts and shares are approximate.", "A shell's centre is the mean energy of the middle 80% of its filled states, over all its element's atoms, and its marks are the means around their 10% and 90% points. Its count includes its share of the bonds, so a formally empty shell has one too.", "What a shell has below the lowest energy that is counted, as in the 2s bands of N, O and F, is left out, so its count can be short.", "Energies are from the valence-band top, and states are counted down to −12 eV. A shell may have gaps between its marks, so its centre is a mean and needn't be a level. Weight in a distant band can pull a mark far out, and the centre too.", "The shares of the highest filled and the lowest empty state are means over any states that are degenerate with them. Those within 0.3 eV can differ, since a flatter band nearby can outweigh that state.", "The rest of the states lies in shells that aren't named, such as most elements' outer s, or in no orbital, as between the atoms. Most metals' empty p shells aren't projected on, so their neighbours' counts and shares take in part of that weight.", "The d shell of Y is wide enough to take in part of the neighbours' states, so its weight in the filled states can be too high.", "These states are calculated without spin–orbit coupling, which would split Se 4p.", "The remaining notes are on the crystal's structure and ground state.", "The gap in r²SCAN is typically 20 to 30% too narrow, by our tests."], "structure": {"cell": {"a": 3.82, "c": 12.079}, "sites": [["Y", "4e", 0, 0, 0.3429], ["O", "4d", 0, 0.5, 0.25], ["Se", "2a", 0, 0, 0]], "relaxed_in": "r²SCAN", "starting_structure": "a calculated one from the Alexandria database"}, "values": {"filled_shells": {"Y 4d": {"electrons_per_atom": 1.3, "centre_eV": -3.4, "lower_mark_eV": -6.2, "upper_mark_eV": -1.4}, "O 2p": {"electrons_per_atom": 4.9, "centre_eV": -3.24, "lower_mark_eV": -4.4, "upper_mark_eV": -1.8}, "Se 4p": {"electrons_per_atom": 4.9, "centre_eV": -1.5, "lower_mark_eV": -3.2, "upper_mark_eV": -0.4}}, "shares_within_0.3_eV_of_the_valence_band_top_percent": {"Se 4p": 85, "Y 4d": 8, "O 2p": 6, "the rest": 1}, "shares_within_0.3_eV_of_the_conduction_band_bottom_percent": {"Y 4d": 69, "O 2p": 4, "Se 4p": 1, "the rest": 27}, "shares_of_the_highest_filled_state_percent": {"Se 4p": 88, "Y 4d": 6, "O 2p": 5, "the rest": 1}, "shares_of_the_lowest_empty_state_percent": {"Y 4d": 64, "O 2p": 5, "the rest": 32}}, "ground_state": {"method": "r²SCAN", "program": "our DFT code", "energy_above_hull_meV_per_atom": 45, "magnetic_order": "none"}, "notes_on_the_results": {"notes": ["The remaining notes are on the crystal's structure and ground state.", "The crystal lies 45 meV per atom above another structure of this formula, one from the Materials Project in space group P-3m1."]}, "run_times": {"this_property": ["Our DFT code, r²SCAN single point with density of states (5 atoms, 7×7×7 k-mesh, 15×15×15 k-mesh for the density of states): 16 s on 4 vCPUs (AMD EPYC)."]}}